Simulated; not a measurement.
{"formula": "Ga2S3", "space_group": "Imm2", "property": "point defect", "of": {"defect": "Ga vacancy"}, "method": {"name": "r²SCAN supercell at one k-point, searched from several starting structures in PBEsol, corrected for its size, and set against HSE06's band edges", "program": "VASP 6.6.1, with our DFT code for the band edges and the permittivity, and pydefect 0.10.1 for the correction"}, "notes": ["Charges from +1 to −3 were calculated, in a supercell of 50 atoms whose images lie 11.1 Å apart. There, at one mean-value k-point, away from Γ, VASP relaxed 28 defect structures with PBEsol, and then, with r²SCAN, the best at each charge that the defect held. A relaxation stops, often at its first step in the second functional, once it is predicted to gain under 4 meV more in the first or 8 meV in the second, and that gain is counted. One that runs out of steps may have up to 50 meV left. The size correction (after Kumagai and Oba) uses a static permittivity of 7.8 to 11.1 by axis.", "The remaining notes are on the crystal's structure and ground state.", "The gap in r²SCAN is typically 20 to 30% too narrow, by our tests."], "caution": "Some of these results are doubtful; see the notes after them.", "values": {"host_band_gap_eV": 2.58, "stable_charges": [0, -1, -3], "further_charges_may_be_stable": true, "transition_levels": [{"charges": "0/-1", "above_valence_band_eV": null, "below_conduction_band_eV": null}, {"charges": "-1/-3", "above_valence_band_eV": 1.6, "below_conduction_band_eV": 0.98}], "formation_energy_with_fermi_level_at_valence_band_top_eV": {"+1": 1.99, "0": null, "-1": 2.12, "-2": 3.84, "-3": 5.33}, "formation_energy_with_fermi_level_in_mid_gap_eV": 0.83, "growth_for_these_energies": {"favours_the_defect": "most", "chemical_potentials_from_elements_at_0_K_eV": {"Ga": -2.02}, "in_equilibrium_with": ["elemental S"]}, "opposite_growth": {"chemical_potentials_from_elements_at_0_K_eV": {"Ga": -0.61}, "in_equilibrium_with": ["solid GaS from the Materials Project"], "adds_to_formation_energy_eV": 1.41}}, "structure": {"cell": {"a": 3.677, "b": 11.139, "c": 5.365}, "sites": [["Ga", "4d", 0, 0.1592, 0], ["S", "2a", 0, 0, 0.2434], ["S", "4d", 0, 0.3337, 0.236]], "relaxed_in": "r²SCAN", "starting_structure": "a calculated one from the Alexandria database"}, "ground_state": {"method": "r²SCAN", "program": "our DFT code", "energy_above_hull_meV_per_atom": 0, "magnetic_order": "none"}, "notes_on_the_results": {"notes": ["Aligned by the mean electrostatic potential, HSE06's valence-band top lies 0.43 eV below r²SCAN's, and its conduction-band bottom 0.20 eV above r²SCAN's, whose gap is 1.95 eV with the supercell's settings. Unless it is said below, a deep level stays put while those edges move, so its depth changes by that edge's shift.", "The level (0/−1) isn't settled: at a charge of 0, its hole might trap itself in so polar a crystal, and no distortion that would trap it was calculated. Whatever that state's energy, the charges +1 and −1 cross 0.07 eV above the valence-band top and 2.51 eV below the conduction-band bottom, so the acceptor level is at least that deep. The level (−1/−3) takes more than one electron at once (negative U), and there the charge −2 lies 0.11 eV higher. It isn't known whether the defect can turn positive.", "At a charge of −3, one Ga atom nearby moves 1.3 Å towards the site, and then has 4 S at 2.18 to 2.39 Å. At a charge of −1, its 4 nearest S (at first 2.20 to 2.32 Å away) move by up to 0.1 Å outwards and 0.1 Å inwards, and two S have formed a bond of 2.09 Å.", "At a charge of +1 it or the atoms near it can rearrange, but the best such structure that was found misses being stable by 0.05 eV where it comes nearest: one S atom nearby moves 3.0 Å, into the empty site, and then has 2 S at 2.14 Å.", "The following capture's numbers are only for information, and aren't settled, since its level may in truth be shallow. At a charge of −3 the defect can capture a hole from the valence-band top, which frees 1.50 eV. The atoms then move, by 13.4 amu^½ Å in mass-weighted distance, and give 0.64 eV to phonons, so the emission peaks at 0.86 eV. Of that relaxation, 0.08 eV is the correction for the cell's size, mostly for the ions' polarisation beyond it. The motion and its forces are only those within the cell. By the forces that set off that motion, the phonons' mean energy is 10 meV, and so the Huang–Rhys factor is 63. That makes the band 0.19 eV wide at half its height in the cold, and 0.43 eV at 300 K. The two states' parabolas cross 0.29 eV up, which is the classical barrier to capture without light. Any error in HSE06's gap passes into these energies. This capture is at the level (−2/−3), 1.50 eV above the valence-band top and 1.09 eV below the conduction-band bottom. That isn't among the levels above, since the state at a charge of −2 misses being stable by 0.11 eV where it comes nearest. In that state, with one unpaired electron and 88% of the atoms' spin on two S, its 4 nearest S (at first 2.20 to 2.32 Å away) move about 0.05 Å inwards.", "At a charge of 0 and −1 at least one starting structure didn't settle, or rearranged the whole cell, and is left out. At a charge of −1 or above, the vacancy's holes can bond the anions around it in many ways. So further starting structures brought those anions together, or moved one towards the empty site. The most promising new structures, if any, were also relaxed in r²SCAN, and count where it finds them clearly lower. A still lower one isn't ruled out.", "These further numbers aren't settled. With a calculated band mass of 1.1 free-electron masses, a hydrogen-like model would bind the hole at a charge of 0 by roughly 0.19 eV.", "These numbers aren't settled, and are only for information. With the Fermi level at the valence-band top, the formation energy came out at 1.94 eV or less at a charge of 0. A bound isn't a run's energy, but that of the next charge with a weakly bound carrier added.", "With the Fermi level less than 0.81 eV below the conduction-band bottom its energy is below zero, so it would form until it had pushed the Fermi level back.", "The size correction reaches 2.2 eV, so the energy at a charge of −3 is less sure. Only the nearest neighbours are listed, so longer bonds may be left out. HSE06 often makes so wide a gap too narrow, by a few tenths of an eV or, in the widest, by over 2 eV, so levels may lie further from one edge or both than is given, and one just inside the true gap may be missed. The edges' error also passes into the formation energies of charged states, and of those with a shallow or localised carrier.", "Another form of this crystal is 3 meV per atom lower, so this one may be unstable to a distortion that this supercell can't hold."], "on_the_method": {"known_error": "This sort of defect wasn't checked systematically, but donors' levels deeper than 0.1 eV were 0.4 eV from measured ones on average, and anion vacancies' 0.6 eV; formation energies were 0.5 eV off for Schottky and Frenkel pairs, nearly all in halides, and a like calculation of neutral oxygen vacancies was 0.8 eV off."}}, "run_times": {"this_property": ["Our DFT code, r²SCAN single point (5 atoms, 72 k-points): 5 s on 4 vCPUs (AMD EPYC).", "Our DFT code, HSE06 single point with band energies (5 atoms, 72 k-points, bands at 2 k-points): 21 s on 16 vCPUs (AMD EPYC).", "Our DFT code, r²SCAN single point with band energies (5 atoms, 243 k-points, bands at 4 k-points): 7 s on 4 vCPUs (AMD EPYC).", "Our DFT code, r²SCAN DFPT Γ-point phonons, permittivity and Born charges with their ground state (5 atoms, 128 k-points, further k-points of its own for the field's response): 19 s on 16 vCPUs (AMD EPYC).", "pydefect, finite-size charge corrections, 32 runs: 2 to 3 s each on 4 vCPUs, summing to 71 s.", "Its runs, timed or not, include those on the perfect crystal, and any on an element, but not those behind its hull of competing phases."]}}